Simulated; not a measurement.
{"formula": "Sr2Co5B4", "space_group": "Fmmm", "property": "magnetic ground state among collinear orders", "method": {"name": "r²SCAN", "program": "dft", "known_error": "On metals of V to Ni other than oxides and halides in our tests, it told rightly whether a magnet has a net moment or is an antiferromagnet in 82 of 96, made strong magnets' net moments 14% too large on average, and gave moments to 13 of 22 that have no magnetic order. Its competing phases and elements may have used any of our builds. Put on one zero, their energies agreed within 0.13 meV per atom in nine of ten, but about one magnetic run in fifty ended in another state."}, "notes": ["The moments are spins alone, and a site's is that within a sphere whose radius is about 0.4 of its atom's shortest bond.", "A label such as Co1 counts that element's sites, in the structure's order.", "Moments that are too large can reverse the polarisation's sign, as they do in iron.", "r²SCAN puts the magnetic metals Cr, Fe and Co too low in energy beside many of their compounds, so one that has been made can seem unstable, most of all where that element is among its competing phases.", "In our tests r²SCAN made most magnetic metals' net moments too large, a few by over half. A weak moment can be several times too large, and even a large one may not be real."], "caution": "Some of these results are doubtful; see the notes after them.", "values": {"magnetic_order": "ferrimagnetic", "kind_of_order_is_decided_in_this_method": false, "net_moment_μB_per_formula_unit": 0.39, "magnetisation_T": 0.035, "site_moments_μB": {"Co1": -0.21, "Co2": 0.18, "Co3": 0.05}, "spin_polarisation_at_fermi_level_percent": -25, "list_of_orders": [{"order": "the ground state's order (spins opposed in all of the Co1–Co2 pairs at 2.74 Å)", "energy_meV_per_magnetic_atom": 0}, {"order": "no moments", "energy_meV_per_magnetic_atom": 1.7}]}, "structure": {"cell": {"a": 5.18, "b": 9.679, "c": 10.495}, "sites": [["Sr", "8i", 0, 0, 0.3541], ["Co", "4a", 0, 0, 0], ["Co", "8e", 0.25, 0.25, 0], ["Co", "8f", 0.25, 0.25, 0.25], ["B", "16m", 0, 0.1674, 0.1258]], "relaxed_in": "r²SCAN", "starting_structure": "a calculated one from the Alexandria database"}, "ground_state": {"method": "r²SCAN", "program": "dft", "energy_above_hull_meV_per_atom": 112}, "notes_on_the_results": {"notes": ["By their coarse meshes of k-points, the list's energies can be several meV off.", "The polarisation is averaged over about 0.1 eV, and is negative since it favours the minority spin.", "The magnetic order is undecided, since the lowest states are too close to rank with confidence. One of them has no moments, and the values are for another. Spins are parallel out to 2.59 Å, and opposed in all of the Co1–Co2 pairs at 2.74 Å. DFT often gives a metal weak moments that the real one lacks, so this one's may not be real.", "This is the lowest state found from ten collinear starts. The list's distances and energies, per magnetic atom, are from rougher runs with fewer k-points, on the structure relaxed from parallel spins. Some spins of a parallel start turned over by themselves, so there is no relaxed parallel state to compare with. The atoms that count as magnetic here are 3/5 of the Co."]}}